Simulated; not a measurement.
{"formula": "Zn3GaAlSe6", "space_group": "R3", "property": "point defect", "of": {"defect": "Si on Ga's site"}, "method": {"name": "HSE06 supercell at one k-point, with the atoms held where r²SCAN left them after a search in PBEsol, and corrected for its size", "program": "VASP 6.6.1, with our DFT code for the band gap and the permittivities, and pydefect 0.10.1 for the correction"}, "notes": ["Charges from +1 to −1 were calculated, in a supercell of 55 atoms whose images lie 10.2 Å apart. There, at one mean-value k-point, away from Γ, VASP relaxed eleven defect structures with PBEsol, and then, with r²SCAN, the best at each charge that the defect held. A relaxation stops, often at its first step in the second functional, once it is predicted to gain under 4 meV more in the first or 8 meV in the second, and that gain is counted. One that runs out of steps may have up to 50 meV left. The size correction (after Kumagai and Oba) uses a static permittivity of 9.0 to 9.7 by axis.", "Only the nearest neighbours are listed, so longer bonds may be left out.", "The remaining notes are on the crystal's structure and ground state.", "The gap in r²SCAN is typically 20 to 30% too narrow, by our tests."], "caution": "Some of these results are doubtful; see the notes after them.", "structure": {"cell": {"a": 6.867, "c": 19.354}, "sites": [["Zn", "9b", 0.0057, 0.3154, 0], ["Ga", "3a", 0, 0, 0.1647], ["Al", "3a", 0, 0, 0.5006], ["Se", "3a", 0, 0, 0.2907], ["Se", "3a", 0, 0, 0.6261], ["Se", "3a", 0, 0, 0.9478], ["Se", "9b", 0.0005, 0.3363, 0.127]], "relaxed_in": "r²SCAN", "starting_structure": "a calculated one, made by putting other elements into a structure from the Materials Project or the Crystallography Open Database and relaxing it with the learned potential PET-OMat"}, "values": {"host_band_gap_eV": 2.58, "stable_charges": null, "transition_levels": [{"charges": "+1/-1", "above_valence_band_eV": null, "below_conduction_band_eV": null}]}, "ground_state": {"method": "r²SCAN", "program": "our DFT code", "energy_above_hull_meV_per_atom": 22, "magnetic_order": "none"}, "notes_on_the_results": {"notes": ["VASP then ran HSE06 on four of the defect's structures and on the perfect cell, with the atoms held. Those are the states that were stable in r²SCAN or might become so, and the hybrid hasn't tested any other charge. The valence-band top is the perfect cell's highest level, moved by r²SCAN's step from its k-point to the true top, and the gap of 2.6 eV is HSE06's by our DFT code.", "As the Fermi level rises through the gap, the defect's charge seems to go from +1 to −1. (+1/−1) isn't settled: at a charge of 0, the study in r²SCAN, with self-interaction taken out, traps its electron, and the hybrid binds it less than that study does, and by under 0.6 eV if at all, on a structure from that study. Whatever that state's energy, the charges +1 and −1 cross 2.25 eV above the valence-band top and 0.33 eV below the conduction-band bottom, so the donor level is at least that deep. The charge of −1 may not be stable at all, since the state at a charge of 0 may lie lower.", "Counting from the valence-band top, the study from r²SCAN's energies, in the same gap, has (+1/0) at 2.00 eV; (0/−1) unsettled at 2.35 eV. That study's energy at a charge of 0 isn't plain r²SCAN's, whose self-interaction tends to spread a carrier. The trapped electron's energy is taken from its orbital, as calculated in the same structure without that carrier. Not all of that study's levels are settled.", "At a charge of +1, it has 4 Se at 2.31 Å, where Ga had 4 Se at 2.42 Å. At a charge of −1, it has 4 Se at 2.59 to 2.74 Å, where Ga had 4 Se at 2.42 Å, and lies 0.3 Å off the site.", "With self-interaction taken out, the study in r²SCAN traps an electron 0.58 eV from the conduction-band bottom, at a charge of 0. Methods can differ by half an eV or more on such a carrier, even on one structure.", "These further numbers aren't settled. A state at a charge of 0 isn't counted, since a carrier is bound less than in r²SCAN with its self-interaction taken out. If it is counted, then by HSE06's own states, at +1, 0 and −1, the metastable (+1/0) lies 0.25 eV below the conduction-band bottom.", "HSE06 often makes so wide a gap too narrow, by a few tenths of an eV or, in the widest, by over 2 eV, so levels may lie further from one edge or both than is given, and one just inside the true gap may be missed."], "on_the_method": {"known_error": "Twenty donors' levels were 0.13 eV from measured ones on average, but the eight deeper than 0.1 eV were 0.3 off and the worst 1.2."}}, "run_times": {"this_property": ["Our DFT code, r²SCAN single point (11 atoms, 50 k-points): 6 s on 4 vCPUs (AMD EPYC).", "Our DFT code, HSE06 single point with band energies (11 atoms, 50 k-points, bands at 2 k-points): 2.1 min on 16 vCPUs (Intel Xeon).", "Our DFT code, r²SCAN single point with band energies (11 atoms, 81 k-points, bands at 4 k-points): 8 s on 4 vCPUs (AMD EPYC).", "Our DFT code, r²SCAN DFPT Γ-point phonons, permittivity and Born charges with their ground state (11 atoms, 4×4×4 k-mesh, further k-points of its own for the field's response): 84 s on 16 vCPUs (AMD EPYC).", "pydefect, finite-size charge corrections, 18 runs: 2 to 3 s each on 4 vCPUs, summing to 38 s.", "Its runs, timed or not, include those on the perfect crystal, and the semilocal search for the defect's structures."]}}